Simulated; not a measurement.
{"formula": "ThPa4O10", "space_group": "R-3m", "property": "band gap", "method": {"name": "HSE06, without phonons or spin–orbit coupling", "program": "dft", "known_error": "In our tests on four magnetic dioxides of actinides, HSE06 missed the measured gap by 0.3 eV on average."}, "notes": ["Whether the gap is direct is judged in the zone of the magnetic cell, which is twice as large as the crystal's primitive cell and folds its bands.", "HSE06 with spin–orbit coupling isn't set up here for magnets.", "Spin–orbit coupling, which is left out, splits a partly filled f shell, and may change this gap markedly.", "The remaining notes are on the crystal's structure and ground state.", "Few compounds of Pa have been made, so a missing competing phase is likelier than usual.", "A partly filled 5f shell has several states in r²SCAN, and a calculation can end in one that is up to 0.1 eV per atom above the lowest, with another gap and another ranking of the magnetic orders.", "r²SCAN can give a metal moments that are too large, or that the real one lacks, and can choose the wrong order."], "caution": "Some of these results are doubtful; see the notes after them.", "values": {"band_gap_eV": 1.2, "gap_type": "indirect", "least_direct_gap_eV": 1.6, "band_gap_with_spin_orbit_eV": null, "sizes_of_the_largest_moments_within_atomic_spheres_μB": {"Pa": 0.79}}, "structure": {"cell": {"a": 3.877, "c": 47.501}, "sites": [["Th", "3a", 0, 0, 0], ["Pa", "6c", 0, 0, 0.1993], ["Pa", "6c", 0, 0, 0.4011], ["O", "6c", 0, 0, 0.0517], ["O", "6c", 0, 0, 0.1498], ["O", "6c", 0, 0, 0.2488], ["O", "6c", 0, 0, 0.3512], ["O", "6c", 0, 0, 0.4502]], "relaxed_in": "r²SCAN", "starting_structure": "a calculated one from the Alexandria database"}, "ground_state": {"method": "r²SCAN", "program": "dft", "energy_above_hull_meV_per_atom": 10, "band_gap_eV": 0.0, "band_gap_with_spin_orbit_eV": 0.0, "magnetic_order": "antiferromagnetic"}, "notes_on_the_results": {"notes": ["HSE06's state is the lower of two that were found with the d or f orbitals filled differently, by 44 meV per atom.", "The structure was relaxed as a metal's, since r²SCAN leaves it no gap.", "The remaining notes are on the crystal's structure and ground state.", "The ground state's moments on protactinium are the spins alone, without the orbital moments that spin–orbit coupling brings. The real moments on protactinium, and their order, may be quite different, or they may vanish.", "r²SCAN puts the filled 5f levels of protactinium too high and the empty ones too low, which can close a gap. Such salts are usually insulators, so the real crystal may well have a gap.", "Spin–orbit coupling takes the ground state's density of states at the Fermi level from 0.34 to 0.67 per eV per atom. So large a change may come from a sharp peak, and is then unreliable.", "Spin–orbit coupling takes the ground state's largest spin moment from 0.65 to 0.43 μB."]}, "run_times": {"this_property": ["HSE06 single point with band energies, 3 runs (30 atoms, 49 k-points, spin-polarised): from 10 min to 36 min (both of those: bands at 6 k-points) on 32 vCPUs, summing to 73 min.", "PBEsol+U single point, 2 runs (30 atoms, 16 k-points, spin-polarised): 46 to 63 s each on 4 vCPUs (Intel Xeon).", "PBEsol+U single point, 4 runs (30 atoms, 16 k-points, spin-polarised): 5.5 to 22 min each on 16 vCPUs (Intel Xeon), summing to 55 min.", "PBEsol+U search for the lowest filling of the orbitals (30 atoms, 16 k-points, spin-polarised, light settings): 6.9 min on 4 vCPUs (Intel Xeon).", "PBEsol+U single point, with its SCF unconverged (30 atoms, 16 k-points, spin-polarised): 86 s on 16 vCPUs (Intel Xeon).", "PBEsol+U single point, with its SCF unconverged, 2 runs (30 atoms, 16 k-points, spin-polarised): 20 to 24 min each on 4 vCPUs (Intel Xeon).", "Together these used 58 vCPU-hours."]}}